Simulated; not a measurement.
{"material": "amorphous SiO₂/largely crystalline HfO₂ with an oxide layer of 75% Mo and 25% Ge", "family": "dipole layers between amorphous silica and largely crystalline hafnia", "design": {"dopant": "Ge", "codopant": "Mo", "share": 75}, "added_cations_1e14_per_cm2": {"Ge": 1.81, "Mo": 5.44}, "method": "Learned potentials made this structure. NEP89 quenched the two films, and PET-MAD relaxed them, and then, with every mass set to 25 u, melted the middle of the stack at 5000 K, held it at 3200 K for 4.5 ps, cooled it to 1400 K in 9 ps and then to 100 K, and relaxed it. r²SCAN at 500 eV (PAW, Γ point, dipole correction) then relaxed it for up to 12 steps, towards 0.12 eV/Å. Atoms tagged 0 stayed where the potentials put them, and those tagged 2 moved as one body. The undoped stacks' and crystalline oxides' values were calculated beforehand in the DFT code, with the same PAW files. A threshold shift is the vacuum step of a blank, which is the same stack with a layer of HfO₂, less this stack's.", "check_against_measurements": "This method missed its check: for six elements, differences between mean shifts were 0.32 V off, where 0.25 was allowed and predicting no change gives 0.44. That supports a large change's direction, and not its size. The other quantities are unchecked. No measured shift was compared for Ge. No measured shift was compared for Mo.", "limits": "There is no silicon channel, gate metal or fixed charge, and the layer was put at the interface by hand. The potentials have no explicit long-range electrostatics. PET-MAD's energies favour large dipoles more than r²SCAN's do, so it probably exaggerates differences between layers. The slab's free faces can set its gap. The melt's height is fixed by an assumed volume for each oxide, which the added thickness mostly repeats.", "note": "This is one small glass. Its step scatters from glass to glass by 0.6 to 1.2 V, depending on the layer, so only the mean of many is a prediction. A state's shares are as the DFT code divides it among the atoms, and another division would give other shares.", "zero_of_the_shifts": "The blank only adds HfO₂ to HfO₂, which should shift nothing, yet its vacuum step lies 0.26 ± 0.05 V from that of the stack with no layer, for an unknown cause. So the zero of these shifts is unsure by about that much, and those from the blank were mostly more negative than the measured ones. This layer's mean shift is negative from the blank and positive from the stack with no layer, so the calculation doesn't show which way it moves a threshold.", "threshold_shift_of_all_cells_V": {"mean": -0.179, "standard_error": 0.084, "cells": 123, "mean_from_the_stack_with_no_layer": 0.086}, "r2SCAN": {"vacuum_step_hafnia_less_silica_eV": -1.096, "slab_gap_eV": 2.33, "highest_filled_state_shares": {"O": 0.95, "Si": 0.0, "Hf": 0.04, "Mo": 0.0, "Ge": 0.0}, "lowest_empty_state_shares": {"O": 0.37, "Si": 0.01, "Hf": 0.02, "Mo": 0.6, "Ge": 0.01}, "threshold_shift_V": -0.828, "largest_force_left_eV_per_angstrom": 0.098, "dopants": {"Ge": {"effective_coordination_number": 3.91, "oxygen_bond_angstrom": 1.745, "share_of_its_oxygens_on_Si": 0.0, "share_of_its_oxygens_on_Hf": 0.71}, "Mo": {"effective_coordination_number": 4.11, "oxygen_bond_angstrom": 1.803, "share_of_its_oxygens_on_Si": 0.19, "share_of_its_oxygens_on_Hf": 0.52}}, "Si_O_Si_bridges": 45, "oxygens_on_one_Si": 6, "O_O_bonds": 0}, "structure_from_the_learned_potentials": {"cell_angstrom": [10.5, 10.5, 31.0], "elements": "O O O O O Si O Si O O O O Si O Si O Si O Si O O O O Si O Si Si Si O Si O O O Si O Si Si O Si Si O O Si O O Si O Si O O O O O O O Si Si O O O O Si O O O O O O Si O O Si O O O O Hf O Hf Hf Hf Hf O O O O O O O Hf O O O O O O Hf O Hf Hf O O O O O O Hf O O O O Hf O Hf O O O Hf O Hf O O O O Hf O O O O O Hf Hf Hf O O Hf Hf O O Hf O Hf Hf Hf Mo Mo Mo Mo Ge O O O O Mo O O O O O O O O Ge O O O O O Mo O O O O O", "tags": "111010001010100110011111111010010001111111010010001100111010000001000010112111222221212221211121221211112122112121212222221122122212111112112112111111111111111111111111111111", "positions_angstrom": [[4.256, 2.042, 13.336], [2.385, 7.676, 10.058], [5.379, 6.616, 10.817], [7.817, 4.798, 8.257], [10.137, 4.173, 12.531], [1.522, 1.25, 6.506], [5.402, 3.393, 8.0], [4.64, 0.647, 6.638], [5.684, 0.442, 10.808], [2.52, 8.545, 5.686], [4.014, 4.559, 10.064], [1.077, 5.396, 6.987], [4.983, 10.244, 9.52], [9.558, 6.74, 8.218], [8.636, 4.002, 7.101], [9.671, 0.73, 9.518], [1.86, 7.012, 11.398], [3.071, 0.876, 6.392], [10.462, 2.067, 8.86], [3.105, 6.235, 12.043], [1.06, 8.017, 12.39], [7.696, 7.021, 9.8], [0.98, 0.149, 11.543], [9.916, 5.481, 11.641], [9.439, 1.651, 11.866], [9.959, 8.198, 12.66], [6.179, 10.12, 12.14], [1.106, 8.886, 6.404], [8.741, 6.448, 16.114], [4.436, 5.568, 6.005], [0.708, 10.421, 5.944], [0.47, 2.89, 10.191], [4.964, 9.688, 6.004], [10.241, 6.297, 6.799], [1.336, 2.779, 5.901], [4.061, 0.518, 13.926], [4.374, 5.499, 11.347], [7.314, 0.425, 12.939], [1.233, 0.764, 13.06], [9.924, 0.265, 11.061], [0.798, 5.897, 10.941], [9.047, 4.926, 10.418], [2.011, 4.146, 6.533], [9.342, 9.355, 11.653], [1.316, 8.785, 8.03], [4.153, 4.334, 8.485], [1.376, 2.356, 12.711], [5.995, 3.208, 6.476], [0.04, 7.7, 6.021], [4.352, 5.691, 7.626], [9.252, 6.756, 12.365], [4.876, 9.935, 13.06], [7.597, 3.036, 6.37], [9.241, 5.176, 6.132], [3.366, 10.008, 9.738], [0.122, 2.825, 11.791], [6.427, 7.77, 10.413], [9.753, 3.099, 7.842], [6.722, 8.641, 11.752], [5.626, 4.54, 5.611], [3.855, 8.33, 7.925], [4.02, 8.399, 6.296], [4.667, 7.1, 5.559], [5.421, 1.825, 5.872], [1.115, 1.322, 8.052], [5.838, 8.856, 9.36], [2.792, 3.655, 7.886], [5.012, 0.698, 8.222], [2.661, 8.774, 8.948], [3.067, 4.83, 5.491], [4.934, 4.543, 12.529], [8.626, 5.834, 9.187], [0.09, 3.06, 15.776], [6.901, 5.08, 19.688], [2.242, 1.974, 25.507], [8.981, 0.4, 21.863], [5.394, 3.639, 18.858], [5.745, 3.57, 14.996], [7.492, 8.371, 25.08], [2.24, 5.785, 23.985], [0.491, 8.372, 25.083], [0.492, 3.121, 25.082], [7.492, 6.898, 23.692], [9.905, 2.79, 20.476], [0.491, 9.623, 23.498], [2.184, 5.516, 21.851], [0.492, 1.65, 23.693], [5.742, 7.226, 25.506], [0.492, 4.373, 23.5], [7.6, 6.424, 21.001], [9.239, 9.665, 25.454], [2.998, 0.986, 19.34], [0.333, 10.212, 19.844], [9.696, 8.423, 14.256], [9.24, 1.974, 25.506], [2.02, 3.007, 21.22], [3.992, 8.371, 25.084], [7.49, 1.649, 23.692], [3.738, 4.275, 21.367], [5.741, 5.785, 23.984], [6.13, 0.4, 21.766], [8.064, 0.545, 15.657], [8.365, 2.771, 14.223], [2.918, 3.217, 15.278], [2.241, 7.225, 25.509], [6.582, 8.179, 21.37], [5.74, 0.536, 23.982], [9.241, 7.224, 25.508], [8.856, 4.142, 17.874], [9.249, 8.42, 21.235], [3.989, 4.371, 23.501], [4.022, 0.78, 21.06], [7.491, 9.622, 23.497], [3.787, 0.667, 17.255], [3.989, 9.621, 23.499], [1.951, 4.925, 17.028], [2.239, 9.666, 25.457], [2.24, 0.536, 23.983], [0.492, 6.899, 23.694], [9.241, 0.536, 23.981], [5.741, 1.975, 25.507], [5.74, 4.417, 25.459], [9.45, 1.366, 18.115], [9.241, 5.57, 21.826], [7.491, 3.121, 25.083], [3.991, 1.649, 23.694], [0.424, 7.209, 17.599], [3.991, 6.898, 23.696], [7.489, 4.372, 23.5], [2.238, 4.416, 25.46], [0.441, 4.451, 21.356], [9.242, 5.785, 23.984], [4.305, 7.82, 21.479], [4.455, 9.507, 20.555], [3.197, 7.124, 17.102], [1.974, 6.253, 18.827], [7.448, 5.79, 17.775], [9.241, 4.414, 25.456], [2.095, 0.395, 21.773], [1.183, 1.549, 19.974], [5.742, 9.667, 25.456], [0.841, 9.059, 21.509], [9.77, 8.508, 19.038], [3.991, 3.12, 25.084], [10.017, 7.631, 15.969], [4.348, 3.744, 14.141], [8.813, 2.715, 18.916], [1.543, 2.937, 16.59], [4.583, 7.805, 18.047], [1.174, 2.817, 18.379], [7.12, 2.377, 19.249], [4.501, 0.45, 15.439], [4.695, 2.28, 17.692], [8.582, 1.107, 14.159], [3.798, 7.23, 19.562], [1.942, 1.145, 16.592], [4.816, 2.681, 20.8], [2.454, 8.118, 21.996], [3.685, 4.715, 19.413], [4.462, 9.478, 17.88], [9.439, 9.002, 16.946], [6.167, 7.32, 17.697], [2.544, 6.076, 15.803], [1.134, 6.91, 15.155], [7.926, 9.868, 19.566], [10.431, 0.549, 14.021], [8.453, 7.001, 19.209], [5.393, 5.884, 21.787], [7.628, 9.864, 21.279], [0.633, 5.107, 19.566], [2.502, 0.12, 13.752], [0.954, 7.742, 19.9], [3.735, 5.554, 14.686], [5.985, 4.646, 17.296]]}, "structure_after_r2SCAN": {"cell_angstrom": [10.5, 10.5, 31.0], "elements": "O O O O O Si O Si O O O O Si O Si O Si O Si O O O O Si O Si Si Si O Si O O O Si O Si Si O Si Si O O Si O O Si O Si O O O O O O O Si Si O O O O Si O O O O O O Si O O Si O O O O Hf O Hf Hf Hf Hf O O O O O O O Hf O O O O O O Hf O Hf Hf O O O O O O Hf O O O O Hf O Hf O O O Hf O Hf O O O O Hf O O O O O Hf Hf Hf O O Hf Hf O O Hf O Hf Hf Hf Mo Mo Mo Mo Ge O O O O Mo O O O O O O O O Ge O O O O O Mo O O O O O", "tags": "111010001010100110011111111010010001111111010010001100111010000001000010112111222221212221211121221211112122112121212222221122122212111112112112111111111111111111111111111111", "positions_angstrom": [[4.517, 2.086, 13.438], [2.45, 7.65, 10.048], [5.396, 6.668, 10.856], [7.817, 4.798, 8.257], [10.201, 4.188, 12.524], [1.522, 1.25, 6.506], [5.402, 3.393, 8.0], [4.64, 0.647, 6.638], [5.689, 0.462, 10.81], [2.52, 8.545, 5.686], [4.071, 4.566, 10.066], [1.077, 5.396, 6.987], [4.978, 10.259, 9.531], [9.558, 6.74, 8.218], [8.636, 4.002, 7.101], [9.725, 0.724, 9.574], [1.928, 6.981, 11.389], [3.071, 0.876, 6.392], [10.462, 2.067, 8.86], [3.138, 6.163, 12.047], [1.189, 7.997, 12.407], [7.69, 7.026, 9.778], [1.118, 0.175, 11.56], [9.955, 5.505, 11.651], [9.567, 1.654, 11.918], [10.107, 8.194, 12.743], [6.272, 10.172, 12.13], [1.106, 8.886, 6.404], [9.171, 6.523, 16.284], [4.436, 5.568, 6.005], [0.708, 10.421, 5.944], [0.49, 2.913, 10.174], [4.964, 9.688, 6.004], [10.241, 6.297, 6.799], [1.336, 2.779, 5.901], [4.248, 0.565, 14.005], [4.442, 5.494, 11.355], [7.426, 0.499, 12.878], [1.394, 0.814, 13.069], [10.049, 0.269, 11.114], [0.825, 5.911, 10.919], [9.05, 4.966, 10.444], [2.011, 4.146, 6.533], [9.484, 9.375, 11.76], [1.316, 8.785, 8.03], [4.153, 4.334, 8.485], [1.499, 2.403, 12.682], [5.995, 3.208, 6.476], [0.04, 7.7, 6.021], [4.352, 5.691, 7.626], [9.349, 6.784, 12.418], [5.018, 9.968, 13.111], [7.597, 3.036, 6.37], [9.241, 5.176, 6.132], [3.359, 10.014, 9.733], [0.215, 2.851, 11.79], [6.45, 7.802, 10.415], [9.753, 3.099, 7.842], [6.817, 8.699, 11.715], [5.626, 4.54, 5.611], [3.855, 8.33, 7.925], [4.02, 8.399, 6.296], [4.667, 7.1, 5.559], [5.421, 1.825, 5.872], [1.115, 1.322, 8.052], [5.826, 8.869, 9.365], [2.792, 3.655, 7.886], [5.012, 0.698, 8.222], [2.661, 8.774, 8.948], [3.067, 4.83, 5.491], [5.076, 4.563, 12.515], [8.626, 5.834, 9.187], [0.472, 3.059, 15.89], [7.364, 5.173, 19.84], [2.722, 1.982, 25.671], [9.477, 0.415, 22.033], [5.871, 3.68, 18.977], [6.068, 3.714, 14.999], [7.972, 8.379, 25.244], [2.72, 5.793, 24.149], [0.972, 8.38, 25.247], [0.972, 3.129, 25.246], [7.972, 6.906, 23.856], [10.379, 2.821, 20.625], [0.971, 9.631, 23.662], [2.667, 5.538, 22.022], [0.972, 1.658, 23.857], [6.223, 7.234, 25.67], [0.972, 4.381, 23.664], [8.123, 6.501, 21.136], [9.72, 9.673, 25.618], [3.475, 1.046, 19.481], [0.794, 10.279, 19.986], [9.953, 8.402, 14.349], [9.721, 1.982, 25.67], [2.493, 3.042, 21.366], [4.472, 8.379, 25.248], [7.971, 1.657, 23.856], [4.241, 4.341, 21.508], [6.221, 5.793, 24.148], [6.609, 0.432, 21.929], [8.201, 0.318, 15.582], [8.589, 2.679, 14.41], [3.29, 3.252, 15.425], [2.721, 7.233, 25.673], [7.066, 8.22, 21.518], [6.221, 0.544, 24.146], [9.722, 7.232, 25.672], [9.32, 4.226, 18.037], [9.721, 8.449, 21.392], [4.47, 4.379, 23.665], [4.502, 0.819, 21.203], [7.971, 9.63, 23.661], [4.217, 0.724, 17.393], [4.47, 9.629, 23.663], [2.29, 4.982, 17.128], [2.719, 9.674, 25.621], [2.721, 0.544, 24.147], [0.972, 6.907, 23.857], [9.722, 0.544, 24.145], [6.221, 1.983, 25.671], [6.221, 4.425, 25.623], [9.814, 1.426, 18.185], [9.725, 5.597, 21.985], [7.971, 3.129, 25.247], [4.472, 1.657, 23.858], [0.865, 7.314, 17.732], [4.471, 6.906, 23.86], [7.969, 4.38, 23.663], [2.718, 4.424, 25.624], [0.923, 4.475, 21.52], [9.722, 5.793, 24.148], [4.75, 7.856, 21.641], [4.928, 9.541, 20.709], [3.667, 7.102, 17.231], [2.39, 6.332, 18.96], [7.9, 5.859, 17.932], [9.721, 4.422, 25.62], [2.579, 0.425, 21.927], [1.668, 1.616, 20.124], [6.222, 9.675, 25.62], [1.302, 9.114, 21.654], [10.244, 8.597, 19.151], [4.472, 3.128, 25.248], [10.418, 7.729, 16.092], [4.629, 3.81, 14.196], [9.29, 2.779, 19.054], [1.914, 2.974, 16.727], [5.008, 7.839, 18.2], [1.559, 2.873, 18.529], [7.602, 2.475, 19.44], [4.706, 0.45, 15.509], [5.228, 2.282, 17.815], [8.738, 1.03, 14.159], [4.22, 7.274, 19.716], [2.343, 1.193, 16.776], [5.289, 2.725, 20.954], [2.902, 8.15, 22.158], [4.166, 4.738, 19.547], [4.802, 9.498, 17.992], [9.897, 9.116, 17.07], [6.613, 7.398, 17.897], [2.903, 6.144, 15.934], [1.537, 7.044, 15.285], [8.386, 9.92, 19.73], [10.608, 0.545, 14.034], [8.946, 7.079, 19.345], [5.826, 5.918, 21.941], [8.102, 9.898, 21.442], [1.106, 5.167, 19.744], [2.676, 0.237, 13.794], [1.419, 7.818, 20.034], [3.993, 5.598, 14.729], [6.458, 4.704, 17.426]]}, "run_times": ["melt and quench of 2 cells with the learned potential PET-MAD, 64 runs (174 atoms): 3,781 to 7,024 s each on 4 vCPUs (AMD EPYC, Intel Xeon).", "r²SCAN relaxation, 128 runs (174 atoms): 132 to 1,080 s each on 16 vCPUs (AMD EPYC, Intel Xeon).", "HSE06 single point, 3 runs (174 atoms): 662 to 1,084 s each on 16 vCPUs (AMD EPYC, Intel Xeon)."]}